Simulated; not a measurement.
{"formula": "AgCrHfS4", "space_group": "Imma", "property": "magnetic ordering temperature, exchange couplings and magnons", "method": {"name": "r²SCAN fit to collinear orders' energies, with a classical Monte Carlo", "program": "The DFT code and UppASD 6.0.2", "known_error": "On insulators in our tests, it came within a quarter of the measured ordering temperature for 8 of 17, and was mostly too high."}, "notes": ["The couplings are from the energies of collinear orders, with the relaxed crystal held. 14 runs were made, in cells of up to 28 atoms. The k-meshes have 18 to 27 points.", "The magnons are from linear spin-wave theory without anisotropy.", "The Curie–Weiss temperature is much rougher than an ordering temperature, and can have the wrong sign where couplings compete.", "A coupling's neighbours are the number of such pairs that an atom of its first site has, on average.", "With the same couplings, quantum spins S would have mean-field and Curie–Weiss temperatures (S + 1)/S times as large as these classical ones.", "For Cr, Mn, Fe and Ni, r²SCAN's couplings are about 1.2 to 2.2 times too strong (judging by Alaei et al., arXiv:2504.15764). Classical spins order too low, which partly hides that in the temperature.", "The values leave out spin–orbit coupling.", "The remaining notes are on the crystal's structure and ground state.", "r²SCAN can choose the wrong magnetic order, or give one to a crystal that really has none."], "caution": "The crystal's structure or ground state is in some doubt; see the notes after the results.", "values": {"neel_temperature_K": 70, "mean_field_temperature_K": 121, "curie_weiss_temperature_K": 51, "model_keeps_the_order": true, "magnon_bandwidth_meV": 39, "fastest_magnon_speed_km_per_s": 5.4, "slowest_magnon_speed_km_per_s": 3.4, "mean_spins_with_what_they_induce_μB": {"Cr": 3.0}, "chief_couplings": [{"pair": "Cr–Cr", "distance_Å": 3.68, "neighbours": 2, "spins": "parallel", "J_meV": 12.4}, {"pair": "Cr–Cr", "distance_Å": 6.39, "neighbours": 4, "spins": "opposed", "J_meV": -0.14}, {"pair": "Cr–Cr", "distance_Å": 7.36, "neighbours": 2, "spins": "parallel", "J_meV": -1.2}, {"pair": "Cr–Cr", "distance_Å": 7.38, "neighbours": 4, "spins": "opposed", "J_meV": -1.5}, {"pair": "Cr–Cr", "distance_Å": 7.38, "neighbours": 4, "spins": "opposed", "J_meV": -0.6}]}, "structure": {"cell": {"a": 7.363, "b": 7.47, "c": 10.381}, "sites": [["Ag", "4e", 0, 0.25, 0.6371], ["Cr", "4c", 0.25, 0.25, 0.25], ["Hf", "4a", 0, 0, 0], ["S", "8h", 0, 0.0348, 0.2436], ["S", "8i", 0.2352, 0.25, 0.0132]], "relaxed_in": "r²SCAN", "starting_structure": "a calculated one from the Materials Project"}, "ground_state": {"method": "r²SCAN", "program": "dft", "energy_above_hull_meV_per_atom": 3, "magnetic_order": "antiferromagnetic"}, "notes_on_the_results": {"notes": ["They are fitted to E = −Σ J e·e over pairs of unit vectors, so a positive J favours parallel spins. There are 6 couplings, out to 7.5 Å, which take in those of longer bonds. Of the couplings, 1 is too small to tell from none, and taken as none. The fit misses the energies by 0.23 meV per spin, where those energies span 33 meV per spin.", "All of one atom's couplings add up to: Cr +31.2 meV. In such a sum each counts as positive where it favours this order. In the model, parallel spins lie 9.0 meV per spin above this order, with the structure held.", "In the model this order is stable against every small turn, so no spiral, canting or other order lies lower.", "The remaining notes are on the crystal's structure and ground state.", "Learned potentials relaxed some other structures of this formula and put them higher, and DFT didn't calculate them, so one may still be lower.", "Without a U, the gap in r²SCAN of a compound with moments on an open d shell can be several times too narrow."]}, "run_times": {"this_property": ["r²SCAN single point, 12 runs (28 atoms, spin-polarised): from 11 s to 21 s (both of those: 18 k-points) on 16 vCPUs (AMD EPYC), summing to 2.9 min.", "r²SCAN single point, 2 runs (14 atoms, 3×3×3 k-mesh, spin-polarised): 14 to 17 s each on 4 vCPUs (AMD EPYC).", "UppASD, classical Heisenberg Monte Carlo temperature scan with the model's ground state and spin waves (4 spins and 32 couplings per cell, supercells of some thousands of spins): 19 s on 16 vCPUs (Intel Xeon).", "Together these used 54 vCPU-minutes."]}}